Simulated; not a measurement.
{"formula": "HfZrNi2Sn2", "space_group": "Pm", "property": "effective masses", "method": {"name": "r²SCAN without spin–orbit coupling or phonons, as the bare bands' conductivity masses, averaged over each edge's carriers at 300 K", "program": "The DFT code and BoltzTraP2 26.3.1", "known_error": "We have no test on the edges of a gap that may lie between d levels, whose masses depend strongly on the functional."}, "notes": ["A carrier's mass is the harmonic mean over directions.", "The distance to the next band is the least at one k-point, among the states within 0.1 eV of the edge.", "Spin–orbit coupling on its heavy atoms can change the masses markedly.", "Coordinates of k are in the reciprocal axes of the conventional cell.", "The remaining notes are on the crystal's structure and ground state.", "In an intermetallic compound, boride, carbide or silicide of a transition metal, the gap in r²SCAN can be too wide as well as too narrow."], "structure": {"cell": {"a": 8.62, "b": 4.31, "c": 12.93, "beta": 109.47}, "sites": [["Hf", "1a", 0, 0, 0], ["Hf", "1a", 0.2501, 0, 0.5], ["Hf", "1a", 0.5, 0, 0.9996], ["Hf", "1b", 0.125, 0.5, 0.75], ["Zr", "1a", 0.7498, 0, 0.4998], ["Zr", "1b", 0.375, 0.5, 0.2497], ["Zr", "1b", 0.6251, 0.5, 0.7498], ["Zr", "1b", 0.875, 0.5, 0.25], ["Ni", "1a", 0.0639, 0, 0.6256], ["Ni", "1a", 0.3117, 0, 0.1236], ["Ni", "1a", 0.5614, 0, 0.6247], ["Ni", "1a", 0.8121, 0, 0.1237], ["Ni", "1b", 0.1877, 0.5, 0.3757], ["Ni", "1b", 0.4367, 0.5, 0.8753], ["Ni", "1b", 0.6876, 0.5, 0.3749], ["Ni", "1b", 0.9388, 0.5, 0.8754], ["Sn", "1a", 0.125, 0, 0.2499], ["Sn", "1a", 0.374, 0, 0.7502], ["Sn", "1a", 0.6244, 0, 0.2489], ["Sn", "1a", 0.8766, 0, 0.7506], ["Sn", "1b", 0.0017, 0.5, 0.5009], ["Sn", "1b", 0.2497, 0.5, 0.9992], ["Sn", "1b", 0.4988, 0.5, 0.4999], ["Sn", "1b", 0.7498, 0.5, 0.9996]], "relaxed_in": "r²SCAN", "starting_structure": "a calculated one from the Open Quantum Materials Database"}, "values": {"electron_mass_mₑ": 0.59, "electron_masses_by_direction_mₑ": {"along b": 0.58, "across that direction": 0.59}, "electron_density_of_states_mass_mₑ": 1.7, "effective_density_of_conduction_states_at_300_K_per_cm3": 5.5e+19, "conduction_bottom_at": "zone-boundary point k = (0, 0.5, 0.5)", "distance_to_the_next_conduction_band_eV": 0.0, "hole_mass_mₑ": 0.82, "hole_masses_by_direction_mₑ": {"along b": 0.8, "at 3° from [10−1]": 0.82, "at 24° from the normal to the bc plane": 0.84}, "hole_density_of_states_mass_mₑ": 2.9, "effective_density_of_valence_states_at_300_K_per_cm3": 1.3e+20, "valence_top_at": "Γ", "distance_to_the_next_valence_band_eV": 0.0}, "ground_state": {"method": "r²SCAN", "program": "dft", "energy_above_hull_meV_per_atom": 0, "magnetic_order": "none"}, "notes_on_the_results": {"notes": ["The conduction band comes within 0.02 eV of its bottom at Γ too.", "Two bands meet at the conduction bottom, to within 5 meV.", "Three bands meet at the valence top, to within 5 meV."]}, "run_times": {"this_property": ["r²SCAN single point with band energies, 6 runs (24 atoms, 48 k-points): from 29 s (bands at 39 k-points) to 3.7 min (bands at 320 k-points) on 16 vCPUs (AMD EPYC), summing to 16 min.", "BoltzTraP2, band interpolation and Boltzmann transport (24 atoms, 11 bands, 809 irreducible k-points): 28 s on 4 vCPUs (AMD EPYC).", "Together these used 4.2 vCPU-hours."]}}